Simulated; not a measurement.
{"series": "Loss of NiPr2 from La(NiPr2)Z2 as a radical, in the gas", "what_changes": "the ligand Z, which stays", "about": "These values are gathered from the members' own records, and the series may have further members that aren't given here. A pair of members is compared in the methods that have both. The methods disagree on it if two put it in opposite orders, each by more than any stated margin, and it's otherwise too close to tell if one is within that margin. Signs are counted likewise. A percentage is null where the mean size is within the margin. Agreement between methods doesn't show that they're right.", "quantities": [{"quantity": "the reaction's enthalpy at 298 K, in kJ/mol", "methods_and_checks": ["Single points, in Gaussian bases, on PBE0-D3(BJ) structures, with shared vibrational and spin–orbit terms. CCSD(T) is in a triple-zeta basis, with MP2's correction to quadruple zeta. A member may never have been made. The check that follows covers only the members that are marked as within it. On 30 measured transition metals' bond enthalpies (nearly all to F, Cl or methyl, and none of them to Zr or Hf), ωB97M-V is off by a mean of 18 kJ/mol (4.8%), and passes the marks that were set beforehand."], "members": [{"member": "LaCp2(NiPr2) (Z = Cp)", "note": "CCSD(T) is unsure for LaCp2, whose T1 diagnostic is 0.070.", "ωB97M-V": 363.0, "PBE0-D3(BJ)": 333.8, "r²SCAN-D4": 325.8, "ωB97M(2)": 354.0, "CCSD(T)": 360.4}, {"member": "LaCl2(NiPr2) (Z = Cl)", "ωB97M-V": 380.9, "PBE0-D3(BJ)": 360.8, "r²SCAN-D4": 349.2, "ωB97M(2)": 375.4, "CCSD(T)": 374.7}, {"member": "La(NiPr2)3 (Z = NiPr2, diisopropylamido)", "ωB97M-V": 365.4, "PBE0-D3(BJ)": 339.4, "r²SCAN-D4": 328.0, "ωB97M(2)": 352.0}], "agreement": {"margin": 4.0, "all methods": {"on_each_member's_sign": {"agree": 3, "disagree": 0}, "on_each_pair's_order": {"agree": 2, "disagree": 0, "too_close_to_tell": 1}}, "PBE0-D3(BJ) against ωB97M-V": {"on_each_member's_sign": {"agree": 3, "disagree": 0}, "on_each_pair's_order": {"agree": 2, "disagree": 0, "too_close_to_tell": 1}, "mean_difference": -25.1, "mean_absolute_difference_as_percent_of_the_mean_size": 6.8, "mean_absolute_difference_in_changes_between_members_as_percent_of_their_mean_size": 50.8}, "r²SCAN-D4 against ωB97M-V": {"on_each_member's_sign": {"agree": 3, "disagree": 0}, "on_each_pair's_order": {"agree": 2, "disagree": 0, "too_close_to_tell": 1}, "mean_difference": -35.4, "mean_absolute_difference_as_percent_of_the_mean_size": 9.6, "mean_absolute_difference_in_changes_between_members_as_percent_of_their_mean_size": 31.8}, "ωB97M(2) against ωB97M-V": {"on_each_member's_sign": {"agree": 3, "disagree": 0}, "on_each_pair's_order": {"agree": 2, "disagree": 0, "too_close_to_tell": 1}, "mean_difference": -9.3, "mean_absolute_difference_as_percent_of_the_mean_size": 2.5, "mean_absolute_difference_in_changes_between_members_as_percent_of_their_mean_size": 44.1}, "CCSD(T) against ωB97M-V": {"on_each_member's_sign": {"agree": 2, "disagree": 0}, "on_each_pair's_order": {"agree": 1, "disagree": 0}, "mean_difference": -4.4, "mean_absolute_difference_as_percent_of_the_mean_size": 1.2, "mean_absolute_difference_in_changes_between_members_as_percent_of_their_mean_size": 20.1}}}, {"quantity": "the length of the bond that breaks, in Å", "methods_and_checks": ["Relaxed in PBE0-D3(BJ), in the DFT code. On 33 measured gas-phase bond lengths, PBE0-D3(BJ) is off by a mean of 0.009 Å (0.5%), and passes the marks that were set beforehand."], "members": [{"member": "LaCp2(NiPr2) (Z = Cp)", "PBE0-D3(BJ)": 2.293}, {"member": "LaCl2(NiPr2) (Z = Cl)", "PBE0-D3(BJ)": 2.221}, {"member": "La(NiPr2)3 (Z = NiPr2, diisopropylamido)", "PBE0-D3(BJ)": 2.326}]}]}